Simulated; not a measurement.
{"formula": "AgCrSnS4", "space_group": "Imma", "property": "refractive index and optical absorption", "method": {"name": "r²SCAN by independent particles, moved to HSE06's gap, without excitons, local fields, phonons or spin–orbit coupling", "program": "dft", "known_error": "We have no test on magnets, and in our tests on 54 other crystals with direct gaps over 1.2 eV, it missed the refractive index measured below the gap by 3% on average."}, "notes": ["In a magnet one shift for all transitions is crude, and those within an ion's own shell, which colour many such crystals, are missing.", "HSE06 can open a false gap in a magnetic chalcogenide, pnictide or intermetallic compound of V, Cr, Fe, Co or Ni that is really a metal, or make a real gap far too wide: in one of our tests three times the measured one.", "The onsets share the error of HSE06's gap. In our tests on 44 magnetic insulators of 3d metals, HSE06 missed the measured gap, mostly an edge of absorption, by 0.7 eV on average, and was usually too wide.", "The remaining notes are on the crystal's structure and ground state.", "r²SCAN can choose the wrong magnetic order, or give one to a crystal that really has none."], "caution": "Some of these results are doubtful; see the notes after them.", "structure": {"cell": {"a": 7.307, "b": 7.547, "c": 10.439}, "sites": [["Ag", "4e", 0, 0.25, 0.6419], ["Cr", "4c", 0.25, 0.25, 0.25], ["Sn", "4a", 0, 0, 0], ["S", "8h", 0, 0.0354, 0.2434], ["S", "8i", 0.2403, 0.25, 0.0166]], "relaxed_in": "r²SCAN", "starting_structure": "a calculated one from the Materials Project"}, "values": {"refractive_index_at_long_wavelengths": 2.89, "electronic_permittivity": 8.38, "refractive_index_at_589_nm": 3.32, "refractive_index_at_589_nm_by_polarisation": {"along a": 3.24, "along b": 3.33, "along c": 3.4}, "birefringence_at_long_wavelengths": 0.055, "birefringence_at_589_nm": 0.157, "abbe_number": null, "onset_of_direct_absorption_at_1_per_μm_eV": 1.45, "onset_above_band_gap_eV": 0.06, "onset_of_direct_absorption_at_10_per_μm_eV": 2.42, "direct_absorption_at_589_nm_per_μm": 3.6, "efficiency_of_an_ideal_solar_cell_0.5_μm_thick_by_direct_absorption_percent": 30.3}, "ground_state": {"method": "r²SCAN", "program": "dft", "energy_above_hull_meV_per_atom": 0, "magnetic_order": "antiferromagnetic"}, "notes_on_the_results": {"notes": ["Every transition is moved up by 0.47 eV, which makes the least direct gap 1.39 eV, as in HSE06. That is also its band gap.", "The transition across r²SCAN's least direct gap is weak: its Kane energy 2|p|²/m is 0.65 eV, as a mean over polarisations (2.0 along a, 0.00 along b and 0.00 along c). The first transition at that point whose mean Kane energy is 1 eV or more lies 1.17 eV higher.", "Some polarisation reaches 1 per μm at 1.41 eV, and at 1.66 eV all of them do, a spread of 0.24 eV. By axis, it is first reached at 1.41 eV along a, 1.66 eV along b and 1.46 eV along c.", "Up to 8 eV, the mean ε₂, smoothed, has peaks of 9.5 at 4.3 eV and 7.8 at 6.8 eV.", "Light of 589 nm lies above the direct gap, so the index there is the real part of a complex one, which we haven't tested and which can change fast with the wavelength. The mean index rises by 0.4973 from 656 to 486 nm, for an Abbe number of 4.7, which doesn't count, since the crystal absorbs at or near those wavelengths.", "Sunlight (AM1.5G) offers 33.3 mA/cm² above the band gap of 1.39 eV, of which a film 500 nm thick on a mirror, with no reflection at its front, absorbs 30.1. With only the radiative loss of a perfect absorber with that gap, a film's efficiency would be 30.3%.", "The remaining notes are on the crystal's structure and ground state.", "Without a U, the gap in r²SCAN of a compound with moments on an open d shell can be several times too narrow."]}, "run_times": {"this_property": ["HSE06 single point with band energies (28 atoms, 18 k-points, bands at 6 k-points, spin-polarised): 60 s on 32 vCPUs (AMD EPYC).", "PBEsol+U single point (28 atoms, 4 k-points, spin-polarised): 14 s on 4 vCPUs (AMD EPYC).", "HSE06 single point (28 atoms, 18 k-points, spin-polarised): 3.2 min on 32 vCPUs (AMD EPYC).", "r²SCAN single point with independent-particle optics, 2 runs (28 atoms, 72 k-points, spin-polarised): 38 s (1 k-point for the optics, 60 empty bands) and 41 min (130 empty bands) on 16 vCPUs (AMD EPYC).", "Together these used 13 vCPU-hours."]}}